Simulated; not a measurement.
{"formula": "TmPO4", "space_group": "I4_1/amd", "property": "elastic stiffness", "method": {"name": "r²SCAN, from the stresses under strains of about 1% with the atoms relaxed, at 0 K", "program": "our DFT code", "known_error": "In our tests of r²SCAN on semiconductors and insulators without moments, the bulk modulus was typically 6% from the measured one (167 crystals), and the shear modulus 4%, mostly too high (57)."}, "notes": ["The constants are the independent ones, in Voigt's notation, with x along a and y in the plane of a and b.", "The first three moduli are a polycrystal's, as Hill's means of Reuss's and Voigt's bounds, and they give the sound speeds and the Debye temperature. The hydrostatic bulk modulus is a single crystal's, in the limit of zero pressure. The minimum conductivity is Cahill's estimate of what vibrations alone would carry in the same solid fully disordered, at high temperature, and isn't the crystal's.", "An elastically stable crystal can still have unstable vibrations.", "With 4f held in the core, any softening from those electrons' order or their response to a strain is left out. In our tests on 19 such crystals of trivalent lanthanides, eight of them elements, the bulk modulus was typically 4% from the measured one.", "The remaining notes are on the crystal's structure and ground state.", "Tm is calculated as trivalent, with its 4f electrons held in the core, so their moment and levels are left out. Its PAW file is pslibrary's, regenerated with an added f projector that was set by agreement with VASP.", "Tm's empty 4f level may really lie below the conduction band, and narrow the gap.", "The gap in r²SCAN is usually too narrow, unless a real 4f level lies inside it."], "caution": "Some of these results are doubtful; see the notes after them.", "values": {"bulk_modulus_GPa": 164, "shear_modulus_GPa": 76.1, "young_modulus_GPa": 198, "poisson_ratio": 0.3, "elastically_stable": true, "elastic_constants_GPa": {"C11": 309, "C12": 34.2, "C13": 107, "C33": 403, "C44": 87.6, "C66": 23.3}, "density_g_per_cm3": 6.37, "hydrostatic_bulk_modulus_GPa": 160, "bulk_modulus_bounds_GPa": [160, 169], "shear_modulus_bounds_GPa": [61.1, 91.2], "universal_anisotropy_index": 2.5, "bulk_over_shear_modulus": 2.16, "young_moduli_along_x_y_z_GPa": [281, 281, 336], "linear_compressibilities_along_x_y_z_per_TPa": [2.56, 2.56, 1.12], "longitudinal_sound_speed_km_per_s": 6.46, "transverse_sound_speed_km_per_s": 3.46, "mean_sound_speed_km_per_s": 3.86, "debye_temperature_K": 510, "minimum_lattice_thermal_conductivity_W_per_m_K": 1.5}, "measured": ["The measured bulk modulus is 144 GPa, at room temperature, by x-ray diffraction under pressure, on a single crystal with misoriented domains (Gomis et al., arXiv:1705.10721, 2017).", "The measured isotropic Young's modulus is 162 GPa, on a polycrystal of at least 98% density (Hikichi et al., Phosphorus Research Bulletin, 1998).", "The measured isotropic Poisson's ratio is 0.303, on a polycrystal of at least 98% density (Hikichi et al., Phosphorus Research Bulletin, 1998).", "A bulk modulus that is fitted to volumes under pressure depends on how fast the fit lets it rise with pressure, and can be off by several per cent. At room temperature it also tends to lie below its value at 0 K.", "Crystals usually soften as they warm, so a modulus that is measured at room temperature tends to lie below the true one at 0 K.", "Measured: C44 67 GPa (zircon, earlier measurement).", "Measured: C66 16 GPa (zircon, earlier measurement).", "Measured: bulk modulus 144 GPa (zircon, 300 K, high-pressure XRD).", "Measured: bulk modulus 135 GPa (zircon, high-pressure powder XRD)."], "structure": {"origin_choice": 2, "cell": {"a": 6.803, "c": 5.947}, "sites": [["Tm", "4a", 0, 0.75, 0.125], ["P", "4b", 0, 0.25, 0.375], ["O", "16h", 0, 0.0735, 0.2129]], "relaxed_in": "r²SCAN", "starting_structure": "a measured one from the Crystallography Open Database"}, "ground_state": {"method": "r²SCAN", "program": "our DFT code", "energy_above_hull_meV_per_atom": 0, "magnetic_order_without_4f_moments": "none"}, "notes_on_the_results": {"notes": ["The crystal is so anisotropic that its polycrystal's shear modulus, and what follows from that, is only a rough guide.", "The remaining notes are on the crystal's structure and ground state.", "Learned potentials relaxed some other structures of this formula and put them higher, and DFT didn't calculate them, so one may still be lower."]}, "run_times": {"this_property": ["Our DFT code, r²SCAN relaxation in a fixed cell for the elastic constants, 2 runs (12 atoms, 5×5×5 k-mesh, 5 steps): 6 to 14 s each on 16 vCPUs (AMD EPYC).", "Our DFT code, r²SCAN relaxation in a fixed cell for the elastic constants, 2 runs (12 atoms, 5×5×5 k-mesh, 4 steps): 11 to 12 s each on 4 vCPUs (AMD EPYC).", "Together these used 6.9 vCPU-minutes."]}}